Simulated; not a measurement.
{"formula": "Cu2Au6Ga", "space_group": "P4_2/mnm", "property": "Bader charges", "method": {"name": "r²SCAN, with Bader's analysis of the density", "program": "our DFT code", "known_error": "In our tests on over 100 crystals, our DFT code's and VASP's mean charges of an element differed by 0.01 e in the median, and by about 0.3 e at most, in perchlorates, where our DFT code's match a calculation with all the electrons."}, "notes": ["Sites are numbered by element in the order of the structure's list, and are given only where an element's atoms differ by 0.05 e or more.", "A Bader charge is not an oxidation state: in a salt it's usually smaller, and in an alloy it also counts how the atoms share the space.", "Our own script averages the atoms' charges, and gives any maximum of the density on a bond between two like atoms of a non-metal or metalloid to those atoms.", "Electrons between the atoms, as in an electride, count as an atom's unless the density has a maximum there.", "The values leave out spin–orbit coupling."], "values": {"mean_charges_e": {"Cu": 0.4, "Au": -0.27, "Ga": 0.82}, "charges_of_unlike_sites_e": {"Au1": -0.33, "Au2": -0.24}, "mean_basin_volumes_Å3": {"Cu": 11.2, "Au": 18.3, "Ga": 11.2}}, "structure": {"cell": {"a": 8.289, "c": 4.177}, "sites": [["Cu", "4f", 0.306, 0.306, 0], ["Au", "4g", 0.3647, 0.6353, 0], ["Au", "8i", 0.02, 0.6766, 0], ["Ga", "2a", 0, 0, 0]], "relaxed_in": "r²SCAN", "starting_structure": "a calculated one from the Alexandria database"}, "ground_state": {"method": "r²SCAN", "program": "our DFT code", "energy_above_hull_meV_per_atom": 13, "magnetic_order": "none"}, "run_times": {"this_property": ["Our DFT code, r²SCAN single point with Bader charges (18 atoms, 300 k-points): 87 s on 4 vCPUs (Intel Xeon)."]}}